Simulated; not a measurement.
{"formula": "C15H9NO6", "space_group": "P2_1/m", "property": "orbital make-up of the electronic states", "method": {"name": "r²SCAN+rVV10, with Löwdin's projections of the states", "program": "our DFT code", "known_error": "In our tests on 61 crystals, our DFT code and VASP agreed within 0.05 eV on a centre and 1 point on a share nine times in ten, but another choice of orbitals often changes a share by 10 to 60% of itself, and typically moves a centre by 0.1 eV, or by 0.3 for an early metal's d and 0.7 for a metal's p."}, "notes": ["Our DFT code projects the states on free atoms' orbitals, made orthogonal by Löwdin's method, and our own script averages over energy, so counts and shares are approximate.", "A shell's centre is the mean energy of the middle 80% of its filled states, over all its element's atoms, and its marks are the means around their 10% and 90% points. Its count includes its share of the bonds, so a formally empty shell has one too.", "What a shell has below the lowest energy that is counted, as in the 2s bands of N, O and F, is left out, so its count can be short.", "Energies are from the valence-band top, and states are counted down to −12 eV. A shell may have gaps between its marks, so its centre is a mean and needn't be a level. Weight in a distant band can pull a mark far out, and the centre too.", "The shares of the highest filled and the lowest empty state are means over any states that are degenerate with them. Those within 0.3 eV can differ, since a flatter band nearby can outweigh that state.", "The rest of the states lies in shells that aren't named, such as most elements' outer s, or in no orbital, as between the atoms."], "caution": "The crystal's structure or ground state is in some doubt; see the notes after the results.", "values": {"filled_shells": {"C 2p": {"electrons_per_atom": 2.6, "centre_eV": -5.37, "lower_mark_eV": -10.0, "upper_mark_eV": -1.3}, "H 1s": {"electrons_per_atom": 0.6, "centre_eV": -6.44, "lower_mark_eV": -9.9, "upper_mark_eV": -3.8}, "O 2p": {"electrons_per_atom": 4.4, "centre_eV": -4.43, "lower_mark_eV": -8.7, "upper_mark_eV": -1.4}, "N 2p": {"electrons_per_atom": 1.9, "centre_eV": -8.37, "lower_mark_eV": -9.4, "upper_mark_eV": -6.7}}, "shares_within_0.3_eV_of_the_valence_band_top_percent": {"O 2p": 49, "C 2p": 46, "N 2p": 1, "the rest": 4}, "shares_within_0.3_eV_of_the_conduction_band_bottom_percent": {"O 2p": 38, "C 2p": 38, "N 2p": 22, "the rest": 2}, "shares_of_the_highest_filled_state_percent": {"O 2p": 55, "C 2p": 41, "N 2p": 1, "the rest": 4}, "shares_of_the_lowest_empty_state_percent": {"C 2p": 39, "O 2p": 37, "N 2p": 21, "the rest": 3}}, "structure": {"cell": {"a": 7.383, "b": 7.713, "c": 11.255, "beta": 94.1}, "sites": [["C", "2e", 0.0108, 0.25, 0.1583], ["C", "2e", 0.0238, 0.25, 0.8343], ["C", "2e", 0.031, 0.25, 0.0335], ["C", "2e", 0.2057, 0.25, -0.0038], ["C", "2e", 0.8711, 0.25, 0.2309], ["C", "2e", 0.9028, 0.25, 0.364], ["C", "2e", 0.914, 0.25, 0.9251], ["C", "4f", 0.181, 0.5928, 0.5735], ["C", "4f", 0.2735, 0.6591, 0.4714], ["C", "4f", 0.3586, 0.5664, 0.3853], ["C", "4f", 0.4429, 0.6593, 0.2991], ["H", "2e", 0.0029, 0.25, 0.7388], ["H", "2e", 0.1186, 0.25, 0.478], ["H", "2e", 0.1407, 0.25, 0.2101], ["H", "2e", 0.3375, 0.25, 0.0447], ["H", "2e", 0.7686, 0.25, 0.9169], ["H", "4f", 0.3592, 0.0737, 0.3855], ["H", "4f", 0.5116, 0.5908, 0.2313], ["O", "2e", 0.0919, 0.25, 0.3917], ["O", "2e", 0.2035, 0.25, 0.8776], ["O", "2e", 0.574, 0.25, 0.2697], ["O", "2e", 0.6372, 0.25, 0.0842], ["O", "4f", 0.1614, 0.0569, 0.603], ["N", "2e", 0.6854, 0.25, 0.1913]], "relaxed_in": "r²SCAN+rVV10", "starting_structure": "a measured one from the Crystallography Open Database"}, "ground_state": {"method": "r²SCAN+rVV10", "program": "our DFT code", "energy_above_hull_meV_per_atom": 413, "magnetic_order": "none"}, "notes_on_the_results": {"notes": ["The remaining notes are on the crystal's structure and ground state.", "Its volume ends 6% smaller than in the measured structure from which it began. The calculation leaves out thermal and zero-point expansion.", "In our tests on crystals of molecules, so narrow a gap in r²SCAN+rVV10 was typically 25 to 40% narrower than HSE06's, which may itself be too narrow."]}, "run_times": {"this_property": ["Our DFT code, r²SCAN+rVV10 single point with density of states (62 atoms, 48 k-points, 320-point k-mesh for the density of states): 2.5 min on 16 vCPUs (Intel Xeon)."]}}